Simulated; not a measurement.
{"property": "adsorption energy", "adsorbate": "TiCl4", "adsorbate_name": "titanium tetrachloride", "adsorbate_formula": "Cl4Ti", "surface": "bare Pt(111)", "series": ["Adsorption of compounds of Ti on bare Pt(111), changing the ligands", "Adsorption of the compounds MCl4 on bare Pt(111), changing the central atom M", "Adsorption of TiCl4 on the close-packed faces of bare metals, changing the metal"], "definition": "The energy of the slab with one adsorbate, less those of the relaxed clean slab and the free adsorbate, so that a negative one means binding. It has no zero-point, thermal or spin–orbit term.", "method": "Plane-wave PAW DFT, with a dipole correction and Gaussian smearing of 0.2 eV, extrapolated to none. r²SCAN+rVV10 relaxed the slabs at a cutoff of 570 eV with a Γ-centred 3×3 mesh. rev-vdW-DF2 and vdW-DF2 each relaxed the lowest structure and its references again, with no search of its own (so a looser form may be lower in it) and with the slab scaled to its own lattice, at 510 eV (570 for vdW-DF2). The free adsorbate is in a box, at Γ with 0.01 eV of smearing. The DFT code's cutoffs are the middle of a smooth edge, and its single points have its search for lower electronic states. The slab's runs have no spin, and that with the adsorbate was tested for a magnetic state.", "slab": "The slab was cut from the bulk crystal, with 4 atomic layers. The lowest 2 are held at the bulk's places. Its cell has 64 Pt, and one adsorbate on one side, which is 0.94 per nm².", "search": "The learned potential PET-MAD with D3 and another learned potential proposed poses from 208 starts and 48 further moves. DFT took a few steps in 10 trials, and went on to relax 2. The search was for the whole molecule, and didn't look for its reactions, whose products may lie much lower. Starts were put in contact, so a barrier may lie between the gas and a structure here.", "known_errors": "Against 16 measured energies of NH₃ and small organic molecules on Cu, Ag, Au and Pt, r²SCAN+rVV10 failed our check. It missed them by 0.22 eV on average (31% of their mean), always binding too strongly, and changes between like cases by 0.22 eV (42%). The other methods' errors in the energies were 11% in rev-vdW-DF2, 34% in vdW-DF2 and 55% in RPBE (4 cases). None of those adsorbates had Cl or Ti. Against the RPA on its own structures, on Cu, Ru, Mo and TiN, r²SCAN+rVV10 bound molecules more strongly by 0.42 eV on average (44%, in 38 cases), and atoms and radicals by 0.45 eV (12%, in 17). rev-vdW-DF2 did so by 21% and 13%. In 70 random cases, two searches that were at least as thorough as this one differed by over 0.05 eV in five (by up to 1.2 eV, or about 50%), and in a sixth only one of them found a minimum with the molecule whole. So a lower structure is missed in a few per cent or more. In 25 cases, 1.3 to 2 times the area moved the energy by 0.02 eV on average (1%), and 0.19 at most. On ten metallic faces two more held layers moved CO's and O's energies by 0.06 eV on average (2%), and by 0.13 at most.", "notes": ["The energies here count from the unsheared slab, with the crystal's own stacking."], "doubts": ["Some of these results are doubtful; see the notes after them."], "adsorption_energy_eV": {"r²SCAN+rVV10": -1.9, "rev-vdW-DF2": -1.46, "vdW-DF2": -0.66}, "agreement": "The 3 functionals agree on the sign. They span 1.24 eV, or 65% of r²SCAN+rVV10's value.", "log10_of_the_desorption_rate_per_s": {"about": "Only an estimate, which takes the binding energy for the barrier. Its prefactor of 1e16 per second is assumed, and could be off by two or three powers of ten. Each 0.1 eV of error in the energy is about another, and r²SCAN+rVV10 mostly binds too strongly, so the true rate is probably higher, and may lie outside the range. A reaction may come first.", "150 °C": {"r²SCAN+rVV10": -7, "range_over_the_functionals": [-7, 8]}, "300 °C": {"r²SCAN+rVV10": -1, "range_over_the_functionals": [-1, 10]}}, "in_r²SCAN+rVV10": {"geometry": {"about": "A bond here is a distance within 0.4 Å of the sum of two covalent radii, or 0.3 Å with H.", "binding": "Its Ti is bonded to 2 Pt of the surface; 3 of its Cl are each bonded to 1 Pt of the surface.", "bonds_to_the_surface": {"adsorbate Ti (which had bonds to 4 Cl) to surface Pt": {"ang": [2.36, 2.93], "bond_index_ICOBI": [0.97, 0.17]}, "adsorbate Cl (which had bonds to 1 Ti) to surface Pt": {"ang": [2.39, 2.39, 2.44], "bond_index_ICOBI": [0.31, 0.31, 0.27]}}, "height_of_its_lowest_Ti_over_the_outermost_Pt_ang": 2.25, "its_most_changed_bonds_free_and_adsorbed_ang": {"Ti–Cl": [[2.172, 2.427], [2.172, 2.425], [2.172, 2.373], [2.172, 2.205]]}, "largest_move_in_the_slab_but_for_H_ang": {"Pt": 0.15}, "shortest_distance_to_its_periodic_images_ang": 7.25}, "parts_of_the_energy_eV": {"straining_the_slab": 0.23, "straining_the_adsorbate": 2.87, "joining_the_two_in_those_shapes": -5.0}, "rVV10's_term_within_the_whole_eV": -0.76, "bader_charges_e": {"net_on_the_adsorbate's_atoms": -0.02, "at_its_closest_bonds_before_and_after": {"adsorbate Ti (which had bonds to 4 Cl)": [2.03, 1.9], "adsorbate Cl (which had bonds to 1 Ti)": [-0.51, -0.46], "surface Pt": [-0.05, -0.32]}}, "dipole_of_the_free_adsorbate_debye": 0.0, "work_function_clean_and_covered_eV": [5.82, 5.84], "d_band_centre_of_the_clean_site_from_the_fermi_level_eV": {"Pt": -2.36}, "vibrations": {"about": "Harmonic and unscaled. The slab is fixed but for atoms bonded to the adsorbate (unless 6.5 or more times as heavy as their partner), so some modes are partly the slab's. The zero-point change is with all of it fixed. The adsorbed list has only modes with over 12% of their kinetic energy on the adsorbate. Modes against the surface are rough, and those under 100 cm⁻¹ aren't listed.", "free_per_cm": [505, 502, 502, 384, 133, 133, 133, 113, 113], "adsorbed_per_cm": [439, 318, 289, 256, 248, 221, 213, 174, 168, 142, 125], "change_of_zero_point_energy_on_adsorption_eV": 0.01}, "other_relaxed_structures": [{"binding": "Its Ti is bonded to 1 Pt of the surface; 2 of its Cl are each bonded to 1 Pt of the surface.", "closest_bonds": ["adsorbate Ti (which had bonds to 4 Cl) to surface Pt, 2.37 Å", "adsorbate Cl (which had bonds to 1 Ti) to surface Pt, 2.37 Å"], "energy_from_the_same_zero_eV": -1.7}], "structure": {"about": "In Å, from the slab's nearest atom, with z along the outward normal.", "cell_ang": [[11.102, 0.0, 0.0], [-5.551, 9.615, 0.0], [0.0, 0.0, 28.0]], "adsorbate": ["Ti -0.48 -0.82 2.16", "Cl -2.67 0.20 2.35", "Cl -1.65 -2.87 2.40", "Cl 0.32 0.57 3.68", "Cl 1.51 -2.21 2.35"], "nearest_atoms_of_the_slab": ["Pt 0.00 0.00 0.00", "Pt -2.85 -0.03 -0.02", "Pt 1.40 -2.49 -0.02", "Pt -1.46 -2.53 -0.01", "Pt -2.84 -4.91 -0.13", "Pt -1.41 2.38 -0.12", "Pt 2.77 -0.02 -0.12", "Pt 4.15 -2.46 -0.12", "Pt -0.04 -4.92 -0.13", "Pt -4.22 2.37 -0.12", "Pt -4.25 -2.49 -0.12", "Pt 2.76 -4.89 -0.11", "Pt -5.61 -0.05 -0.11"]}}, "as_the_other_functionals_relaxed_it": {"rev-vdW-DF2": {"lattice_longer_by_percent": 0.7, "bond_from_its_Ti_to_Pt_ang": 2.38}, "vdW-DF2": {"lattice_longer_by_percent": 4.9, "bond_from_its_Ti_to_Pt_ang": 2.43}}, "orbital_levels_from_the_vacuum_eV": {"about": "An empty level within 1.2 eV of the vacuum is left out.", "r²SCAN+rVV10": {"free_adsorbate": {"highest_filled": -8.6, "lowest_empty": -4.53}}}, "notes_on_the_results": {"doubts": ["In r²SCAN+rVV10, the DFT code gave the warning unconfirmed_nonmagnetic_state for the slab with the adsorbate."]}, "runs_below": "They are those on the slab with its adsorbate, and any that ran out of memory. The references' had like inputs, and are left out with their warnings. The first steps were stopped after six on purpose, which the DFT code can call a failure.", "run_times": ["relaxations with a learned potential, and not DFT (69 atoms): 18 s on one shared H100.", "search for poses with the learned potential PET-MAD-S 1.6.0 and D3 (69 atoms): 605 s on 16 vCPUs (AMD EPYC).", "r²SCAN+rVV10 first steps from several poses in the DFT code, 3 runs (69 atoms): 799 to 1,466 s each on 8 vCPUs (AMD EPYC).", "r²SCAN+rVV10 forces at displaced structures, for vibrations, in the DFT code (69 atoms): 9,031 s on 8 vCPUs (AMD EPYC).", "r²SCAN+rVV10 single point (69 atoms): 3,608 s on 16 vCPUs (AMD EPYC).", "r²SCAN+rVV10 single point (69 atoms): 1,135 s on 8 vCPUs (Intel Xeon).", "rev-vdW-DF2 relaxation (69 atoms): 227 s on 8 vCPUs (AMD EPYC).", "rev-vdW-DF2 single point (69 atoms): 120 s on 8 vCPUs (AMD EPYC).", "vdW-DF2 relaxation (69 atoms): 867 s on 8 vCPUs (AMD EPYC).", "vdW-DF2 single point (69 atoms): 85 s on 16 vCPUs (AMD EPYC)."]}